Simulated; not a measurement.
{"formula": "Mn3Cr3O8", "space_group": "C2/m", "property": "magnetic ordering temperature, exchange couplings and magnons", "method": {"name": "r²SCAN linear response, with a classical Monte Carlo", "program": "The DFT code and UppASD 6.0.2"}, "notes": ["These values belong to the calculated collinear order, which may well not be the real one, and another order would have others.", "The spins are turned slightly, with all the electrons free to relax, and the energy is mapped on E = −Σ J e·e over pairs of unit vectors, so a positive J favours parallel spins.", "The response leaves out the U with which the crystal was relaxed.", "The model leaves out anisotropy, which can hold a collinear order against a small gain.", "The Curie–Weiss temperature is much rougher than an ordering temperature, and can have the wrong sign where couplings compete.", "A coupling's neighbours are the number of such pairs that an atom of its first site has, on average.", "An element's sites are numbered as they come in the structure.", "The remaining notes are on the crystal's structure and ground state.", "In our tests on oxides, the gap in r²SCAN with a U missed measured ones by 0.5 eV on average, and was about as often too wide as too narrow.", "r²SCAN+U can choose the wrong magnetic order, or give one to a crystal that really has none."], "caution": "Some of these results are doubtful; see the notes after them.", "values": {"neel_temperature_K": null, "mean_field_temperature_K": null, "curie_weiss_temperature_K": -238, "model_keeps_the_order": false, "magnon_bandwidth_meV": null, "mean_spins_with_what_they_induce_μB": {"Mn1": 4.03, "Mn2": 4.82, "Cr1": 2.91, "Cr2": 2.91}, "chief_couplings": [{"pair": "Mn1–Cr1", "distance_Å": 2.96, "neighbours": 2, "spins": "opposed", "J_meV": -11.5}, {"pair": "Cr2–Cr2", "distance_Å": 2.97, "neighbours": 2, "spins": "opposed", "J_meV": -6.4}, {"pair": "Cr1–Cr2", "distance_Å": 3.0, "neighbours": 2, "spins": "opposed", "J_meV": -5.9}, {"pair": "Cr1–Cr2", "distance_Å": 3.0, "neighbours": 2, "spins": "parallel", "J_meV": -2.8}, {"pair": "Mn1–Cr2", "distance_Å": 3.02, "neighbours": 4, "spins": "half opposed", "J_meV": 1.1}, {"pair": "Mn1–Mn2", "distance_Å": 3.47, "neighbours": 2, "spins": "parallel", "J_meV": -1.3}, {"pair": "Mn1–Mn2", "distance_Å": 3.47, "neighbours": 2, "spins": "parallel", "J_meV": -0.6}, {"pair": "Mn1–Mn2", "distance_Å": 3.58, "neighbours": 2, "spins": "opposed", "J_meV": -14.9}, {"pair": "Mn2–Cr2", "distance_Å": 3.49, "neighbours": 2, "spins": "half opposed", "J_meV": -8.0}, {"pair": "Mn2–Cr2", "distance_Å": 3.49, "neighbours": 2, "spins": "half opposed", "J_meV": -4.9}, {"pair": "Mn2–Cr1", "distance_Å": 3.5, "neighbours": 2, "spins": "opposed", "J_meV": -5.1}, {"pair": "Mn2–Cr1", "distance_Å": 3.6, "neighbours": 1, "spins": "parallel", "J_meV": -5.3}]}, "structure": {"cell": {"a": 10.538, "b": 5.945, "c": 5.922, "beta": 124.95}, "sites": [["Mn", "2a", 0, 0, 0], ["Mn", "4i", 0.3784, 0, 0.6323], ["Cr", "2c", 0, 0, 0.5], ["Cr", "4e", 0.25, 0.25, 0], ["O", "4i", 0.2319, 0, 0.7546], ["O", "4i", 0.2518, 0, 0.2224], ["O", "8j", 0.0177, 0.2212, 0.773]], "relaxed_in": "r²SCAN+U (U = 1.7 eV on Mn and 1 eV on Cr)", "starting_structure": "a calculated one from the Materials Project"}, "ground_state": {"method": "r²SCAN+U", "program": "dft", "energy_above_hull_meV_per_atom": 9, "magnetic_order": "antiferromagnetic"}, "notes_on_the_results": {"notes": ["In this calculation it is an insulator.", "All of one atom's couplings add up to: Mn1 +44.6, Mn2 +21.0, Cr1 +40.7, Cr2 +19.3 meV. In such a sum each counts as positive where it favours this order. The model fades them out between 7 and 14 Å, and each sum is of the faded ones, though the chief couplings are given whole. Pairs that the crystal's symmetry relates have different couplings in this order, which no Heisenberg model on a rigid lattice would give. The couplings are therefore averaged, and then add up to: Mn1 +44.5, Mn2 +19.1, Cr1 +34.1, Cr2 +14.1 meV. In the model, parallel spins lie 43 meV per spin above this order, with the structure held.", "Cooled in UppASD, the model ends in a spiral or canted state, 4.8 meV per spin below this order. That gain is 28.5% of the cooled state's energy. In that state the Mn2–Cr2 pairs at 3.49 Å that are parallel in this order have a mean cosine of −0.64, and the Mn2–Cr1 pairs at 3.50 Å that are opposed in this order have a mean cosine of −0.18. That is for the averaged couplings. With those that were calculated, a small turn lowers this order's energy markedly, so a canted state or another order may lie lower.", "In a classical Monte Carlo (UppASD) the cooled state orders at 63 K, against 139 K in mean field. Since that state isn't the collinear order that was calculated, neither of its temperatures is given as a value. Couplings from small turns may not hold so far from the calculated order, so they suggest only that turning some spins would lower it.", "The response is on a k-mesh of 96 points, with a smearing of 0.05 eV.", "With the same couplings, quantum spins that all had one S would have mean-field and Curie–Weiss temperatures (S + 1)/S times as large as these classical ones. But the model's moments differ in size, and if the real spins do too, no such factor holds.", "For Cr, Mn, Fe and Ni, r²SCAN's couplings are usually too strong (judging by Alaei et al., arXiv:2504.15764). Classical spins order too low, which partly hides that in the temperature.", "The remaining notes are on the crystal's structure and ground state.", "In rougher runs, whose k-points may differ, another magnetic order has nearly the lowest one's energy, and a gap in r²SCAN+U that is about 0.4 eV narrower.", "In its magnetic order, a distortion shifts atoms by up to 0.01 Å, which is averaged out in the structure that is given."]}, "run_times": {"this_property": ["r²SCAN single point (28 atoms, 60 k-points, spin-polarised, light settings): 36 s on 16 vCPUs (AMD EPYC).", "r²SCAN single point with exchange couplings (28 atoms, 96 k-points, spin-polarised): 49 min on 16 vCPUs (Intel Xeon).", "UppASD, classical Heisenberg Monte Carlo temperature scan with the model's ground state (12 spins and 2,826 couplings per cell, supercells of some thousands of spins): 7.1 min on 2 vCPUs (AMD EPYC).", "Together these used 14 vCPU-hours."]}}